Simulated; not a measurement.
{"formula": "AgBi5Se8", "space_group": "F-43m", "property": "phonon spectrum", "method": {"name": "harmonic phonons by finite displacements in r²SCAN+rVV10", "program": "The DFT code for the forces and phonopy 4.13 for the interpolation, with our own scripts for the force constants and sums", "known_error": "In our tests of r²SCAN on insulators without moments, the highest optical frequency at Γ, without any longitudinal shift, was typically 1.3% from the measured one (91 crystals) and the entropy at 298 K 1.2% (62), with nine in ten within about 6 and 4%, but one soft polar mode was 30% too low."}, "notes": ["The force constants are from frozen waves at 3 distinct wavevectors, on a superlattice that is at least 17 Å across.", "The LO–TO splitting is from Born charges and ε∞ found by perturbation theory with r²SCAN.", "The sums over the modes are given whether or not the crystal survives to each temperature, and leave out anharmonicity and thermal expansion.", "An instability between the calculated wavevectors could be missed, as could a weak one to a uniform strain.", "The Debye temperature is that of a Debye spectrum with the same mean frequency, and can lie far from the usual one, which rests on the sound waves.", "The dispersion's lines are in the reciprocal axes of the conventional cell, and run from Γ up to the wave that doubles the primitive cell. A point with * is interpolated, which is least sure for the lowest branches, and can make a real mode imaginary. At ζ = 0 the longitudinal modes have their shift for that direction.", "The vibrations are calculated without spin–orbit coupling, which can shift them with such heavy atoms.", "The remaining notes are on the crystal's structure and ground state.", "r²SCAN+rVV10 puts Cu's and Ag's filled d levels too high, so such a compound's gap is typically 0.6 to 1.1 eV too narrow, and can close.", "With spin–orbit coupling a gap in r²SCAN+rVV10 is usually too narrow, so it needn't be nearer the real one than the gap without."], "structure": {"cell": {"a": 12.026}, "sites": [["Ag", "4a", 0, 0, 0], ["Bi", "4c", 0.25, 0.25, 0.25], ["Bi", "16e", 0.6299, 0.6299, 0.6299], ["Se", "16e", 0.3832, 0.3832, 0.3832], ["Se", "16e", 0.8711, 0.8711, 0.8711]], "relaxed_in": "r²SCAN+rVV10", "starting_structure": "a calculated one from the Alexandria database"}, "values": {"has_imaginary_modes": false, "highest_frequency_cm-1": 191, "optical_frequencies_at_gamma_cm-1": [27, 27, 27, 38, 38, 38, 46, 46, 62, 62, 62, 86, 86, 86, 87, 87, 87, 91, 91, 105, 105, 105, 108, 120, 120, 120, 128, 128, 137, 137, 137, 153, 153, 153, 171, 171, 171, 172, 191], "frequencies_at_zone_boundary_cm-1": {"X": [11, 11, 27, 27, 35, 42, 44, 46, 46, 50, 60, 69, 69, 69, 76, 76, 85, 85, 88, 89, 89, 91, 106, 111, 111, 118, 122, 122, 123, 123, 124, 134, 134, 138, 155, 155, 164, 164, 164, 173, 178, 184], "L": [15, 15, 25, 28, 28, 42, 42, 42, 42, 44, 56, 65, 74, 75, 75, 76, 86, 86, 90, 90, 94, 94, 102, 102, 106, 113, 113, 122, 122, 124, 124, 135, 135, 139, 155, 155, 162, 165, 165, 175, 181, 190]}, "dispersion_cm-1": {"(ζ, 0, 0)": {"ζ = 0": [0, 0, 0, 27, 27, 27, 38, 38, 38, 46, 46, 62, 62, 62, 86, 86, 86, 87, 87, 91, 91, 101, 105, 105, 108, 110, 120, 120, 120, 128, 128, 137, 137, 137, 153, 153, 171, 171, 171, 172, 183, 191], "ζ = 1/2*": [13, 13, 26, 26, 30, 37, 43, 43, 44, 45, 46, 64, 64, 65, 79, 79, 88, 91, 92, 94, 94, 96, 101, 101, 102, 118, 122, 122, 122, 123, 125, 136, 136, 140, 153, 153, 164, 168, 168, 175, 180, 190], "ζ = 1": [11, 11, 27, 27, 35, 42, 44, 46, 46, 50, 60, 69, 69, 69, 76, 76, 85, 85, 88, 89, 89, 91, 106, 111, 111, 118, 122, 122, 123, 123, 124, 134, 134, 138, 155, 155, 164, 164, 164, 173, 178, 184]}, "(ζ, ζ, 0)": {"ζ = 0": [0, 0, 0, 27, 27, 27, 38, 38, 38, 46, 46, 62, 62, 62, 86, 86, 86, 87, 87, 91, 91, 101, 105, 105, 108, 110, 120, 120, 120, 128, 128, 137, 137, 137, 153, 153, 171, 171, 171, 172, 183, 191], "ζ = 1/2*": [15, 23, 25, 29, 30, 38, 41, 44, 45, 48, 56, 60, 69, 72, 77, 81, 86, 88, 89, 91, 95, 95, 100, 103, 104, 114, 116, 121, 123, 124, 125, 136, 137, 140, 152, 156, 164, 164, 165, 176, 179, 188], "ζ = 1": [11, 11, 27, 27, 35, 42, 44, 46, 46, 50, 60, 69, 69, 69, 76, 76, 85, 85, 88, 89, 89, 91, 106, 111, 111, 118, 122, 122, 123, 123, 124, 134, 134, 138, 155, 155, 164, 164, 164, 173, 178, 184]}, "(ζ, ζ, ζ)": {"ζ = 0": [0, 0, 0, 27, 27, 27, 38, 38, 38, 46, 46, 62, 62, 62, 86, 86, 86, 87, 87, 91, 91, 101, 105, 105, 108, 110, 120, 120, 120, 128, 128, 137, 137, 137, 153, 153, 171, 171, 171, 172, 183, 191], "ζ = 1/4*": [12, 12, 26, 28, 28, 37, 39, 39, 45, 45, 45, 57, 66, 66, 81, 84, 84, 91, 91, 91, 94, 94, 100, 100, 106, 117, 119, 119, 121, 125, 125, 136, 136, 139, 154, 154, 164, 169, 169, 175, 182, 191], "ζ = 1/2": [15, 15, 25, 28, 28, 42, 42, 42, 42, 44, 56, 65, 74, 75, 75, 76, 86, 86, 90, 90, 94, 94, 102, 102, 106, 113, 113, 122, 122, 124, 124, 135, 135, 139, 155, 155, 162, 165, 165, 175, 181, 190]}}, "density_of_states": {"bin_width_cm-1": 10, "percent_of_modes": [0, 3, 7, 4, 10, 2, 5, 6, 9, 7, 6, 5, 10, 7, 0, 5, 7, 4, 3, 0]}, "mean_frequency_cm-1": 97, "mean_frequency_by_element_cm-1": {"Ag": 67, "Bi": 73, "Se": 116}, "debye_temperature_of_the_mean_frequency_K": 186, "widest_gap_cm-1": 8, "branch_groups": [{"branches": 31, "range_cm-1": [0, 128], "kinetic_energy_percent": {"Se": 48, "Bi": 43}}, {"branches": 3, "range_cm-1": [134, 142], "kinetic_energy_percent": {"Se": 84, "Bi": 16}}, {"branches": 8, "range_cm-1": [150, 191], "kinetic_energy_percent": {"Se": 83, "Bi": 15}}], "zero_point_energy_meV_per_atom": 18.1, "vibrational_free_energy_meV_per_atom": {"50 K": 16, "100 K": 7, "200 K": -26, "298 K": -70, "600 K": -251, "1000 K": -552}, "vibrational_entropy_J_per_K_mol_atoms": {"50 K": 10.8, "100 K": 23.1, "200 K": 38.7, "298 K": 48.3, "600 K": 65.5, "1000 K": 78.2}, "isochoric_heat_capacity_J_per_K_mol_atoms": {"50 K": 13.9, "100 K": 20.8, "200 K": 23.7, "298 K": 24.4, "600 K": 24.8, "1000 K": 24.9}, "isochoric_specific_heat_at_298_K_J_per_g_K": 0.191, "mean_on_site_force_constant_N_per_m": {"Ag": 35, "Bi": 88, "Se": 72}, "rms_displacement_along_one_axis_at_298_K_Å": {"Ag": 0.173, "Bi": 0.156, "Se": 0.159}, "rms_displacement_along_one_axis_at_0_K_Å": {"Ag": 0.053, "Bi": 0.041, "Se": 0.05}}, "ground_state": {"method": "r²SCAN+rVV10", "program": "dft", "energy_above_hull_meV_per_atom": 69, "magnetic_order": "none"}, "notes_on_the_results": {"notes": ["The optical frequencies at Γ are without the shift of the longitudinal modes, which takes none above the highest.", "The zone's boundary is listed only where a wave doubles the cell. The softest mode there has 52% of its kinetic energy on Bi and 47% on Se, and moves the atoms mostly across the wavevector. Se moves furthest."]}, "run_times": {"this_property": ["r²SCAN+rVV10 single point (14 atoms, 4×4×4 k-mesh): 22 s on 4 vCPUs (AMD EPYC).", "r²SCAN+rVV10 single point, 24 runs: from 16 s (14 atoms, 4×4×4 k-mesh) to 71 s (28 atoms, 32 k-points) on 16 vCPUs (AMD EPYC), summing to 19 min.", "r²SCAN DFPT permittivity and Born charges with their ground state (14 atoms, 4×4×4 k-mesh, further k-points of its own for the field's response): 20 s on 16 vCPUs (AMD EPYC).", "phonopy, phonon spectrum and thermal properties from given force constants (14 atoms): 3 s on 4 vCPUs (AMD EPYC).", "phonopy, phonon density of states from given force constants (14 atoms): 2 s on 4 vCPUs (AMD EPYC).", "phonopy, phonon dispersion from given force constants (14 atoms): 2 s on 4 vCPUs (AMD EPYC).", "Together these used 5.1 vCPU-hours."]}}